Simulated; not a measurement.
{"formula": "Ba3Nb1.5As0.5O8", "space_group": "R-3m", "property": "random alloy", "of": {"alloy": "Ba3(Nb1-xAsx)2O8", "x": 0.25}, "method": {"name": "r²SCAN on a special quasirandom cell of 130 atoms, at 0 K and without the entropy of mixing; the gap is HSE06's without spin–orbit coupling, self-consistent on one k-point, plus what a dense mesh adds in the end members, and with degenerate band edges averaged", "program": "The DFT code, and icet 4.0 for the arrangement"}, "notes": ["In our tests two codes' mixing energies differed by up to 1.3 meV per atom, which here would be 0.05 eV in the interaction parameter.", "The distances are means over each shared site's 4 nearest atoms.", "Coordinates of k are in the reciprocal axes of the conventional cell."], "values": {"band_gap_eV": 6.24, "band_gap_with_spin_orbit_eV": 6.24, "gap_type": null, "bowing_at_this_x_eV": null, "end_members_gaps_in_this_structure_eV": {"Ba3Nb2O8": 6.14, "Ba3(AsO4)2": 6.28}, "mixing_energy_meV_per_atom": 1.3, "interaction_parameter_eV_per_shared_site": 0.044, "formation_energy_eV_per_atom": -3.001, "density_g_per_cm3": 5.39, "volume_Å3_per_atom": 16.99, "volume_above_vegards_law_percent": -0.1, "mean_nearest_neighbour_distances_Å": {"Nb–O": 1.85, "As–O": 1.7}}, "structure": {"cell": {"a": 5.996, "c": 21.291}, "sites": [["Ba", "3a", 0, 0, 0], ["Ba", "6c", 0, 0, 0.2014], [{"Nb": 0.75, "As": 0.25}, "6c", 0, 0, 0.4059], ["O", "6c", 0, 0, 0.322], ["O", "18h", 0.1642, 0.8358, 0.5656]], "relaxed_in": "r²SCAN", "starting_structure": "one between the relaxed Ba3Nb2O8 and Ba3(AsO4)2, both begun in the structure of Ba3Nb2O8, which is a measured one from the Crystallography Open Database"}, "ground_state": {"method": "r²SCAN", "program": "dft", "energy_above_hull_meV_per_atom": 19}, "notes_on_the_results": {"notes": ["The valence top has only 27% of its weight at zone-boundary point k = (0, 0.5, 1), unlike an end member's, so the gap counts as neither direct nor indirect. It may be narrower in a larger cell.", "The bowing has no value, since a band edge is unlike the end members'. Taken as they stand, the gaps would give −0.16 eV.", "That figure is of the gap from zone-boundary point k = (0, 0.5, 1) to Γ, which is 6.14 eV in Ba3Nb2O8 and 6.42 in Ba3(AsO4)2.", "By a learned potential, Ba3Nb2O8 would distort in this structure and gain 2 meV per atom. Its energy and volume leave that out, while the alloy's cell was free to distort, so the mixing energy may be too low, and the departure from Vegard's law may be the distortion's.", "Among measured and predicted phases the hull is of Ba5Nb4O15 (P-3m1), Ba4Nb2O9 (P6_3/m) and Ba3(AsO4)2 (R-3m), and lies 18 meV per atom below the end members in this structure, from which the mixing energy is taken.", "The structure is the supercell's average, in Ba3Nb2O8's symmetry, and the atoms lie up to 0.38 Å from its sites. A learned potential took the relaxation's first steps, and DFT finished it.", "The formation energy is relative to bcc Ba, black As (not its usual form), bcc Nb and O₂ molecules."], "on_the_method": {"known_error": "In our tests on 35 oxides of early transition metals to which it gave over 4 eV, HSE06's gap was always wider than the measured one, mostly an edge of absorption, by 1.0 eV on average."}}, "run_times": {"this_property": ["r²SCAN single point, 2 runs (13 atoms): 8 s (196 k-points) and 9 s (50 k-points, spin-polarised) on 4 vCPUs (Intel Xeon 6975P-C).", "r²SCAN relaxation (13 atoms, 50 k-points, 4 steps): 6 s on 4 vCPUs (AMD EPYC 9R45).", "r²SCAN single point with band energies, 2 runs (13 atoms, 50 k-points): 9 s (bands at 16 k-points) and 11 s (bands at 49 k-points) on 4 vCPUs (Intel Xeon 6975P-C).", "The learned potential PET-MAD, first guess at the structure, which DFT may not use (13 atoms): 47 s on 4 vCPUs (Intel Xeon).", "r²SCAN single point, 5 runs (13 atoms): from 12 s (196 k-points) to 14 s (80 k-points) on 4 vCPUs (AMD EPYC), summing to 65 s.", "r²SCAN relaxation, 2 runs (13 atoms): 13 s (36 k-points, 7 steps) and 14 s (4×4×4 k-mesh, 5 steps) on 4 vCPUs (AMD EPYC).", "r²SCAN relaxation (130 atoms, 2×2×2 k-mesh, 6 steps): 2.3 min on 16 vCPUs (AMD EPYC).", "r²SCAN single point with band energies, 5 runs (13 atoms): from 7 s (10 k-points, bands at 4 k-points) to 15 s (4×4×4 k-mesh, bands at 48 k-points) on 4 vCPUs (AMD EPYC), summing to 47 s.", "r²SCAN single point with band energies (130 atoms, 1 k-point, bands at 8 k-points): 47 s on 16 vCPUs (AMD EPYC).", "The learned potential PET-MAD, relaxations of the shaken end members, with the choice of their supercell (130 atoms): 2.2 min on 4 vCPUs (Intel Xeon).", "HSE06 single point with band energies, 4 runs (13 atoms, bands at 4 k-points): from 14 s (25 k-points) to 31 s (10 k-points) on 16 vCPUs (AMD EPYC), summing to 89 s.", "icet and the learned potential PET-MAD, search for a special quasirandom structure, and its relaxation to start DFT from (130 atoms): 3.7 min on 4 vCPUs (AMD EPYC).", "r²SCAN+SOC single point with band energies, 2 runs (13 atoms, 10 k-points, bands at 4 k-points): 15 to 16 s each on 4 vCPUs (AMD EPYC).", "HSE06 single point with unfolded bands (130 atoms, 1 k-point, bands at 4 k-points): 42 min on 32 vCPUs (AMD EPYC).", "Together these used 24 vCPU-hours.", "Its runs, timed or not, include those on its pure end members."]}}